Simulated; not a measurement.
{"material": "amorphous Al₅₄Si₄₆ oxynitride with 49% N", "nominal_atomic_percent": {"Al": 22.6, "N": 28.49, "O": 29.66, "Si": 19.25}, "how_its_cells_were_made": "The learned potential PET-MAD-S 1.6 cooled 6 melts of about 98 atoms (starting temperature 3800 to 4300 K) at 84 to 94 K/ps, with its pressure corrected to DFT's, to 45% of their starting temperature, and then to 300 K in a few ps. VASP, in r²SCAN+rVV10 without spin, then relaxed each glass's atoms and volume at 0 K. Springs kept the hot anions from pairing. So fast a quench leaves more disorder than a real glass has, and the composition may really crystallise or unmix.", "cell": "Number 6 of 6. One cell's values scatter about the glass's.", "atoms_in_the_cell": {"Al": 22, "N": 28, "O": 29, "Si": 19}, "structure": {"method": "A learned potential's quench, last relaxed in r²SCAN+rVV10 by our DFT code.", "cubic_cell_side_angstrom": 10.276, "positions_angstrom": {"Al": [[9.76, 10.26, 10.08], [5.59, 7.8, 2.89], [6.96, 2.37, 3.22], [10.14, 5.64, 6.71], [7.98, 5.88, 2.63], [2.56, 9.01, 2.45], [5.09, 6.48, 8.54], [9.04, 2.76, 8.41], [8.66, 8.12, 5.68], [6.39, 1.7, 6.22], [1.56, 1.7, 1.71], [2.08, 2.81, 9.06], [3.13, 8.04, 7.23], [5.54, 9.16, 0.28], [1.94, 4.82, 1.38], [3.23, 6.43, 3.91], [1.98, 0.52, 4.7], [7.36, 5.27, 7.23], [9.96, 9.67, 3.01], [8.38, 8.0, 1.1], [1.79, 5.9, 9.07], [0.96, 2.78, 6.33]], "N": [[6.09, 5.56, 5.93], [4.85, 0.66, 6.71], [6.19, 9.92, 9.0], [3.48, 9.32, 8.67], [0.61, 3.5, 1.87], [3.61, 4.91, 4.98], [10.19, 1.14, 6.3], [6.54, 5.37, 8.83], [7.82, 2.16, 4.94], [0.24, 3.26, 4.74], [8.73, 3.72, 9.99], [8.75, 1.01, 9.04], [0.32, 6.53, 8.27], [5.13, 7.99, 7.16], [3.74, 7.64, 2.37], [0.88, 9.96, 8.87], [3.84, 5.11, 1.67], [9.49, 8.91, 7.1], [9.02, 7.38, 2.72], [3.3, 6.14, 7.94], [8.82, 4.66, 3.66], [10.14, 6.99, 5.23], [5.79, 3.79, 3.55], [1.74, 9.49, 6.13], [2.52, 7.09, 5.65], [1.3, 5.67, 3.12], [1.12, 8.43, 3.54], [8.83, 4.21, 6.71]], "O": [[1.93, 4.32, 9.91], [6.19, 6.14, 2.65], [0.6, 2.79, 8.11], [2.53, 1.47, 10.08], [4.51, 10.16, 1.28], [2.53, 1.93, 5.68], [8.82, 8.28, 9.66], [5.74, 1.1, 3.21], [9.28, 9.59, 1.41], [8.01, 6.06, 0.83], [6.32, 4.11, 0.97], [1.43, 4.68, 6.58], [7.5, 0.24, 6.57], [5.11, 2.96, 5.93], [0.09, 1.51, 0.65], [6.98, 2.26, 7.82], [8.26, 6.85, 7.2], [3.22, 2.03, 2.3], [2.16, 6.61, 0.42], [3.36, 10.17, 3.62], [4.79, 7.46, 4.47], [1.95, 9.64, 0.95], [3.34, 2.88, 7.86], [4.79, 7.33, 10.18], [7.07, 7.98, 5.0], [6.62, 8.51, 1.56], [0.91, 0.75, 3.22], [8.94, 9.78, 4.49], [8.28, 2.32, 2.08]], "Si": [[5.19, 4.38, 5.03], [7.4, 4.81, 10.18], [2.34, 10.13, 9.67], [9.4, 2.82, 1.03], [0.16, 6.93, 3.46], [1.23, 8.09, 5.29], [0.26, 4.23, 3.39], [3.88, 2.03, 6.64], [5.4, 4.68, 2.17], [4.3, 0.86, 2.57], [5.81, 7.26, 5.72], [4.96, 9.66, 7.85], [7.35, 0.7, 8.34], [9.35, 7.67, 8.25], [2.8, 5.53, 6.35], [8.75, 0.76, 5.55], [8.87, 3.61, 5.06], [3.69, 6.7, 0.99], [0.43, 10.04, 7.24]]}}, "density": {"method": "The volume that VASP's r²SCAN+rVV10 gave after the learned potential's quench.", "known_error": "It was 4% from the measured density (root mean square) in 45 oxide glasses and dense films.", "g_per_cm3": 3.04}, "thermal_conductivity": {"method": "Calculated by the harmonic theory of Allen and Feldman, in r²SCAN+rVV10 without spin, by our plane-wave PAW DFT code. That relaxed the cell's atoms again at its volume, to 0.003 eV/Å, and found its force constants by perturbation theory, at 500 eV and Γ. They were interpolated to 4×4×4 wavevectors, with the long-ranged forces of the Born charges. A mode's diffusivity sums its couplings to the others by the heat flux, and we gave that sum's delta function a Gaussian's standard deviation of 1.7 meV, which is four spacings of the lower half of the modes. The modes have Bose–Einstein statistics, and the structure is frozen at every temperature. Anharmonicity, the long free paths of sound waves, any electrons' heat and a film's interfaces are left out.", "known_error": "It usually reads low, and it failed its check on films. For about 55 bulk oxide glasses at room temperature, it gave a median 0.8 of the measured value, and 0.65 to 1.1 for eight in ten. About a quarter of those were measured as diffusivities, which we multiplied by our own heat capacities. For 19 oxide and nitride films the median was 0.8 too, but that range was 0.5 to 1.6, and it predicted the changes between one laboratory's films no better than assuming none. In–Zn and In–Ga–Zn oxides read 0.45 to 0.75, and no oxide of Hf or Zr could be checked. Other temperatures are nearly unchecked, and the cold values can be much lower still, as Si₃N₄'s was at 100 K.", "cautions": ["Some of these results are doubtful; see the notes after them."], "at_300_k_w_per_m_k": 1.39, "along_x_y_and_z_at_300_k_w_per_m_k": [1.45, 1.22, 1.49], "by_temperature_w_per_m_k": {"100 K": 0.523, "150 K": 0.836, "200 K": 1.08, "250 K": 1.26, "300 K": 1.39, "400 K": 1.56, "500 K": 1.67, "600 K": 1.73}, "notes_on_the_results": {"cautions": ["In this cell, halving or doubling the Gaussian changes the value at 100 K by 11%."]}}, "dielectric_response": {"method": "Perturbation theory in r²SCAN+rVV10 by our DFT code, on a shifted 2×2×2 mesh, with the ions' part from the harmonic modes at Γ. One soft mode can dominate that part in a cell.", "known_error": "These weren't themselves checked against measurements. In 356 oxide cells both constants were a median 2% above those of a method in VASP, whose static constant erred by about 25% against measured oxides. That one was 1.6 to 1.8 times too high for five of nine films with much La or Zr, and only 0.4 to 0.6 of the four highest measured constants, those of Nb₂O₅, SrTa₂O₆, LaLuO₃ and a bismuth borate.", "electronic_dielectric_constant": 3.38, "static_dielectric_constant": 10.7, "mean_born_charges_e": {"Al": 2.86, "N": -2.3, "O": -1.96, "Si": 3.07}}, "run_times": ["r²SCAN+rVV10 relaxation, perturbation theory with a field and Allen–Feldman sums in our DFT code (98 atoms): 286 s on 16 vCPUs (AMD EPYC)."]}